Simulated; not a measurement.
{"formula": "Ag2Mn3Br8", "space_group": "R-3m", "property": "altermagnetism and spin splitting", "method": {"name": "r²SCAN+U+rVV10 (U = 1.7 eV on Mn)", "program": "dft", "known_error": "Its classing of a given order agreed with a second analysis for all 137 antiferromagnets in our tests, so it is as sure as the calculated order and structure."}, "notes": ["These values belong to the calculated collinear order, which may well not be the real one, and another order would have others.", "The remaining notes are on the crystal's structure and ground state.", "In our tests on five chlorides and bromides, the gap in r²SCAN with a U was up to 1.5 eV too narrow.", "r²SCAN+U+rVV10 can choose the wrong magnetic order, or give one to a crystal that really has none."], "values": {"is_altermagnet": false, "largest_spin_moment_within_a_sphere_μB": 4.56}, "structure": {"cell": {"a": 7.713, "c": 20.293}, "sites": [["Ag", "6c", 0, 0, 0.3362], ["Mn", "9d", 0.5, 0, 0.5], ["Br", "6c", 0, 0, 0.0919], ["Br", "18h", 0.1632, 0.8368, 0.2426]], "relaxed_in": "r²SCAN+U+rVV10 (U = 1.7 eV on Mn)", "starting_structure": "a calculated one, made by putting other elements into a structure from the Materials Project or the Crystallography Open Database and relaxing it with the learned potential PET-OMat"}, "ground_state": {"method": "r²SCAN+U+rVV10", "program": "dft", "energy_above_hull_meV_per_atom": 34, "magnetic_order": "antiferromagnetic"}, "notes_on_the_results": {"notes": ["In the calculated order, spins are parallel out to 6.68 Å, and opposed in all of the Mn–Mn pairs at 7.12 Å and in none at 7.71 Å. The real crystal's pattern can be another.", "It isn't an altermagnet, since a translation takes one spin's atoms to the other's, which makes the two spins' bands the same at every k-point. None of the orders that were searched is one."]}}